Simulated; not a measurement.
{"formula": "Ca12Ni6In", "space_group": "Im-3", "property": "magnetic ground state among collinear orders", "method": {"name": "r²SCAN", "program": "dft", "known_error": "On metals of V to Ni other than oxides and halides in our tests, it told rightly whether a magnet has a net moment or is an antiferromagnet in 82 of 96, made strong magnets' net moments 14% too large on average, and gave moments to 13 of 22 that have no magnetic order. Its competing phases and elements may have used any of our builds. Put on one zero, their energies agreed within 0.13 meV per atom in nine of ten, but about one magnetic run in fifty ended in another state."}, "notes": ["The moments are spins alone, and a site's is that within a sphere whose radius is about 0.4 of its atom's shortest bond.", "Moments that are too large can reverse the polarisation's sign, as they do in iron.", "In our tests r²SCAN made most magnetic metals' net moments too large, a few by over half. A weak moment can be several times too large, and even a large one may not be real."], "caution": "Some of these results are doubtful; see the notes after them.", "values": {"magnetic_order": "ferromagnetic", "kind_of_order_is_decided_in_this_method": true, "net_moment_μB_per_formula_unit": 2.46, "magnetisation_T": 0.056, "site_moments_μB": {"Ni": 0.26, "In": 0.13}, "spin_polarisation_at_fermi_level_percent": -26, "list_of_orders": [{"order": "parallel spins", "energy_meV_per_magnetic_atom": 0}, {"order": "no moments", "energy_meV_per_magnetic_atom": 44}]}, "structure": {"cell": {"a": 10.088}, "sites": [["Ca", "24g", 0, 0.1841, 0.3066], ["Ni", "12e", 0.1108, 0, 0.5], ["In", "2a", 0, 0, 0]], "relaxed_in": "r²SCAN", "starting_structure": "a calculated one from the Alexandria database"}, "ground_state": {"method": "r²SCAN", "program": "dft", "energy_above_hull_meV_per_atom": 78}, "notes_on_the_results": {"notes": ["By their coarse meshes of k-points, the list's energies can be several meV off.", "The polarisation is averaged over about 0.1 eV, and is negative since it favours the minority spin.", "This is the lowest state found from six collinear starts. The list's distances and energies, per Ni, are from rougher runs with fewer k-points, on the structure relaxed from parallel spins. With the two compared states relaxed and with the full k-points, the best other state lies 43 meV per Ni higher."]}}